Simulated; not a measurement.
{"formula": "Sc5Ir6Al", "space_group": "Immm", "property": "Bader charges", "method": {"name": "r²SCAN, with Bader's analysis of the density", "program": "our DFT code", "known_error": "In our tests on over 100 crystals, our DFT code's and VASP's mean charges of an element differed by 0.01 e in the median, and by about 0.3 e at most, in perchlorates, where our DFT code's match a calculation with all the electrons."}, "notes": ["A Bader charge is not an oxidation state: in a salt it's usually smaller, and in an alloy it also counts how the atoms share the space.", "Our own script averages the atoms' charges, and gives any maximum of the density on a bond between two like atoms of a non-metal or metalloid to those atoms.", "Electrons between the atoms, as in an electride, count as an atom's unless the density has a maximum there.", "The values leave out spin–orbit coupling."], "structure": {"cell": {"a": 4.49, "b": 6.352, "c": 13.474}, "sites": [["Sc", "2a", 0, 0, 0], ["Sc", "4i", 0, 0, 0.3359], ["Sc", "4j", 0.5, 0, 0.1669], ["Ir", "4h", 0, 0.2445, 0.5], ["Ir", "8l", 0, 0.2534, 0.1643], ["Al", "2d", 0.5, 0, 0.5]], "relaxed_in": "r²SCAN", "starting_structure": "a calculated one from the Alexandria database"}, "values": {"mean_charges_e": {"Sc": 1.63, "Ir": -1.7, "Al": 2.02}, "mean_basin_volumes_Å3": {"Sc": 9.2, "Ir": 23.4, "Al": 5.8}}, "ground_state": {"method": "r²SCAN", "program": "our DFT code", "energy_above_hull_meV_per_atom": 17, "magnetic_order": "none"}, "notes_on_the_results": {"notes": ["The remaining notes are on the crystal's structure and ground state.", "Spin–orbit coupling takes the ground state's density of states at the Fermi level from 0.10 to 0.08 per eV per atom."]}, "run_times": {"this_property": ["Our DFT code, r²SCAN single point with Bader charges (12 atoms, 480 k-points): 11 s on 16 vCPUs (AMD EPYC)."]}}